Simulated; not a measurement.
{"formula": "TbMn2", "space_group": "Fd-3m", "property": "Bader charges", "method": {"name": "r²SCAN, with Bader's analysis of the density", "program": "our DFT code", "known_error": "In our tests on ten compounds of lanthanides with 4f in the core, our DFT code's charge on the lanthanide was 0.03 to 0.08 e higher than VASP's, and no other element's differed by more."}, "notes": ["A Bader charge is not an oxidation state: in a salt it's usually smaller, and in an alloy it also counts how the atoms share the space.", "Our own script averages the atoms' charges, and gives any maximum of the density on a bond between two like atoms of a non-metal or metalloid to those atoms.", "Electrons between the atoms, as in an electride, count as an atom's unless the density has a maximum there.", "The remaining notes are on the crystal's structure and ground state.", "Tb is calculated as trivalent, with its 4f electrons held in the core, so their moment and levels are left out. Its PAW file is pslibrary's, regenerated with an added f projector that was set by agreement with VASP.", "r²SCAN can give a metal moments that are too large, or that the real one lacks, and can choose the wrong order.", "r²SCAN's large moments on Mn made several metals' volumes over 5% too large in our tests."], "caution": "The crystal's structure or ground state is in some doubt; see the notes after the results.", "structure": {"origin_choice": 2, "cell": {"a": 7.846}, "sites": [["Tb", "8a", 0.125, 0.125, 0.125], ["Mn", "16d", 0.5, 0.5, 0.5]], "relaxed_in": "r²SCAN", "starting_structure": "a measured one from the Crystallography Open Database"}, "values": {"mean_charges_e": {"Tb": 1.22, "Mn": -0.61}, "mean_basin_volumes_Å3": {"Tb": 19.2, "Mn": 20.6}}, "ground_state": {"method": "r²SCAN", "program": "our DFT code", "energy_above_hull_meV_per_atom": 0, "magnetic_order_without_4f_moments": "antiferromagnetic"}, "notes_on_the_results": {"notes": ["The remaining notes are on the crystal's structure and ground state.", "Its volume ends 9% larger than in the measured structure from which it began, which is beyond the usual error.", "In its magnetic order, a distortion strains the crystal by up to 0.8% and shifts atoms by up to 0.07 Å, which is averaged out in the structure that is given."]}, "run_times": {"this_property": ["Our DFT code, r²SCAN single point with Bader charges (12 atoms, 392 k-points, spin-polarised): 48 s on 16 vCPUs (AMD EPYC)."]}}